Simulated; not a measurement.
{"formula": "Ti6ZnSn", "space_group": "Pm-3", "property": "a calculation that gave no result", "of": {"calculation": "magnetocrystalline anisotropy", "settings": {"functional": "r2SCAN", "self-consistent": false}}, "method": {"name": "magnetocrystalline anisotropy, for the crystal as relaxed in r²SCAN", "program": "dft"}, "caution": "The crystal's structure or ground state is in some doubt; see the notes after the results.", "structure": {"cell": {"a": 5.149}, "sites": [["Ti", "6f", 0.244, 0, 0.5], ["Zn", "1a", 0, 0, 0], ["Sn", "1b", 0.5, 0.5, 0.5]], "relaxed_in": "r²SCAN", "starting_structure": "a calculated one from the Open Quantum Materials Database"}, "ground_state": {"method": "r²SCAN", "program": "dft", "energy_above_hull_meV_per_atom": 35, "magnetic_order": "antiferromagnetic"}, "notes_on_the_results": {"notes": ["The anisotropy is not settled, since the spins' response to spin–orbit coupling could not be solved.", "The remaining notes are on the crystal's structure and ground state.", "DFT often gives a metal weak moments that the real one lacks, so this one's may not be real.", "In its magnetic order, a distortion strains the crystal by up to 0.3%, which is averaged out in the structure that is given."]}, "run_times": {"this_calculation": ["r²SCAN single point with force-theorem magnetic anisotropy, stopped by an error (16 atoms, 175 k-points, spin-polarised): 63 s on 16 vCPUs (AMD EPYC)."]}}